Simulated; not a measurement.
{"material": "amorphous Si₇₂Ge₂₁B₇ oxide", "family": "silicate glasses and oxynitrides", "design": {"base": "Si", "second": "Ge", "second_percent": 21, "third": "B", "third_percent": 7, "fourth": null, "fourth_percent": 0, "nitrogen": 0}, "nominal_atomic_percent": {"B": 2.36, "Ge": 7.08, "O": 66.27, "Si": 24.28}, "method": "One cell of this glass, which learned potentials quenched from the melt and DFT then relaxed. One cell's values scatter about the glass's. Springs kept the hot anions from pairing. So fast a quench leaves more disorder than a real glass has, and the composition may really crystallise or unmix. VASP then calculated the cells in r²SCAN+rVV10 at one k-point, without spin. A cell counts as relaxed if no force is over 0.15 eV/Å. A learned potential proposes how the ions follow a strain or a field, and directions in which it slides are pinned. That can leave one cell's modulus a fifth too high. The moduli are Voigt's averages, an upper bound. Neighbours are counted within 1.32 times the cation's usual distance to its three nearest anions, and their means are over the cations. The mean bond length averages each kind of bond's median. The formation energy is from the elements' crystals and molecules, whose runs had their own cutoff and k-meshes, with no correction. The electrons' responses are plain r²SCAN's. The spectrum is of independent electrons on a finer mesh, with the empty bands raised by HSE06's shift. Tauc's line is fitted where α is 30,000 to 100,000 per cm, and no gap is given where it ends well below the cells' lowest transitions. The index is at 633 nm, from ε∞ in a finite field, with that spectrum's dispersion.", "check_against_measurements": {"summary": "Against measurements on dense films and bulk glasses of oxides and oxynitrides, this method's mean error, and its root-mean-square error in a change, were: density 1% low and 5% (45 cases); Young's modulus 18% low and 21% (29 cases); index 1% high and 3% (34 cases); dielectric constant κ 3% low and 37% (76 cases); Tauc gap 13% low and 23% (31 cases, and 1 with no value). Over amorphous materials of all sorts, they were 1% high and 2% for 50 bond lengths, and 1% high and 13% for 53 coordination numbers. No formation energy or thermal conductivity was compared.", "properties": {"density": {"bar": "met", "least_change_taken_as_resolved": "12%"}, "Young's modulus": {"bar": "missed, with an error in a change of 21% (23% among films), against a bar of 11% and 64% for predicting no change", "least_change_taken_as_resolved": "26%"}, "refractive index": {"bar": "missed, with an error in a change of 4.1% among films, against a bar of 3.5% and 19% for predicting no change", "least_change_taken_as_resolved": "7%"}, "dielectric constant κ": {"bar": "missed, with an error in a change of 37% (45% among films), against a bar of 15% and 90% for predicting no change", "least_change_taken_as_resolved": "57%"}, "Tauc gap": {"bar": "missed, with an error in a change of 23%, against a bar of 9% and 39% for predicting no change", "least_change_taken_as_resolved": "26%"}, "mean bond length": {"bar": "missed, with an error in a change of 2.7% among films, against a bar of 2% and 22% for predicting no change", "least_change_taken_as_resolved": "4%"}, "mean coordination number": {"bar": "missed, with an error in a change of 13% (15% among films), against a bar of 10% and 69% for predicting no change", "least_change_taken_as_resolved": "17%"}}}, "atoms_in_the_cell": {"B": 2, "Ge": 7, "O": 67, "Si": 25}, "density_g_per_cm3": 2.521, "youngs_modulus_gpa": 55.351, "mean_coordination": 3.941, "mean_bond_length_angstrom": 1.637, "formation_energy_ev_per_atom": -2.671, "bulk_modulus_gpa": 30.22, "shear_modulus_gpa": 23.165, "failures": [], "structure_from_the_learned_potential": {"cubic_cell_side_angstrom": 11.596, "positions_angstrom": {"B": [[10.833, 8.646, 7.164], [10.148, 5.641, 4.829]], "Ge": [[10.021, 1.024, 4.532], [3.031, 10.847, 9.685], [0.819, 6.744, 8.935], [5.034, 0.311, 3.3], [3.578, 9.464, 6.932], [10.916, 1.525, 1.737], [7.772, 10.53, 3.754]], "O": [[2.494, 9.793, 5.598], [8.781, 5.732, 4.859], [8.036, 3.85, 10.94], [3.662, 1.369, 6.949], [1.962, 0.539, 10.192], [1.446, 5.761, 7.608], [4.861, 10.568, 2.151], [11.557, 5.505, 9.78], [0.852, 1.191, 7.955], [4.462, 0.128, 9.167], [7.424, 9.869, 2.198], [4.844, 10.645, 6.789], [5.892, 8.636, 0.517], [1.558, 4.325, 0.008], [10.868, 2.974, 6.753], [8.361, 9.301, 4.838], [5.512, 1.592, 2.217], [3.679, 0.853, 4.276], [9.484, 8.803, 7.263], [1.769, 8.345, 1.085], [5.688, 3.59, 0.499], [6.475, 4.274, 4.905], [1.45, 4.917, 5.002], [1.624, 2.079, 5.597], [8.055, 4.693, 1.533], [9.459, 2.461, 1.499], [4.793, 4.014, 2.885], [6.905, 8.791, 6.932], [4.326, 5.842, 4.566], [1.397, 3.861, 2.639], [3.869, 7.135, 0.1], [10.912, 6.113, 5.893], [2.563, 9.822, 8.32], [10.677, 11.556, 0.999], [0.962, 8.931, 3.614], [11.01, 0.254, 9.958], [10.546, 4.304, 0.143], [11.058, 0.527, 5.85], [0.29, 2.788, 9.918], [0.791, 2.011, 0.941], [5.418, 6.775, 2.301], [11.464, 9.212, 6.076], [5.625, 8.034, 4.666], [8.912, 2.201, 5.203], [6.222, 1.192, 7.382], [3.997, 3.302, 5.265], [3.31, 2.697, 1.187], [8.746, 1.77, 7.842], [8.346, 4.172, 6.831], [6.383, 11.454, 4.329], [11.484, 8.001, 8.181], [1.217, 6.435, 2.768], [1.645, 7.393, 5.638], [3.332, 7.954, 3.234], [9.163, 11.542, 3.502], [6.646, 6.287, 6.461], [6.308, 6.058, 11.539], [8.221, 11.09, 6.692], [3.224, 9.667, 10.959], [6.456, 11.067, 0.018], [8.682, 0.955, 11.037], [4.436, 7.92, 6.991], [9.01, 10.208, 10.883], [1.857, 7.528, 10.079], [11.243, 1.612, 3.428], [10.778, 5.093, 3.729], [7.35, 11.335, 9.115]], "Si": [[5.369, 7.131, 0.715], [3.236, 1.895, 5.482], [0.959, 6.007, 6.088], [5.902, 7.722, 6.262], [1.203, 8.887, 5.226], [0.812, 5.063, 3.511], [6.93, 4.609, 0.309], [4.805, 0.451, 7.604], [1.803, 3.247, 1.203], [7.563, 5.13, 5.762], [6.126, 10.046, 1.239], [4.918, 4.336, 4.448], [9.224, 2.819, 6.691], [9.108, 3.777, 0.626], [0.342, 1.724, 6.534], [7.732, 11.266, 10.666], [2.666, 8.169, 11.325], [7.666, 0.57, 7.769], [4.824, 2.952, 1.69], [0.636, 1.238, 9.55], [9.977, 11.519, 11.145], [8.273, 9.485, 6.452], [0.195, 4.215, 10.711], [1.818, 7.925, 2.644], [4.662, 7.162, 3.679]]}}, "structure_relaxed_by_dft": {"cubic_cell_side_angstrom": 11.492, "positions_angstrom": {"B": [[10.706, 8.586, 7.145], [10.052, 5.58, 4.748]], "Ge": [[9.892, 1.006, 4.533], [3.024, 10.815, 9.628], [0.812, 6.669, 8.868], [4.969, 0.25, 3.28], [3.492, 9.433, 6.876], [10.827, 1.42, 1.745], [7.684, 10.357, 3.737]], "O": [[2.417, 9.771, 5.536], [8.689, 5.695, 4.775], [8.078, 3.841, 10.838], [3.625, 1.428, 6.873], [1.981, 0.62, 10.166], [1.429, 5.678, 7.547], [4.784, 10.431, 2.093], [11.432, 5.451, 9.734], [0.877, 1.224, 7.912], [4.452, 0.197, 9.095], [7.349, 9.736, 2.158], [4.776, 10.593, 6.714], [5.886, 8.562, 0.39], [1.614, 4.2, 11.463], [10.785, 3.01, 6.7], [8.278, 9.128, 4.824], [5.54, 1.553, 2.266], [3.592, 0.796, 4.217], [9.361, 8.737, 7.29], [1.695, 8.314, 1.04], [5.696, 3.435, 0.397], [6.407, 4.247, 4.851], [1.468, 4.87, 4.941], [1.576, 2.07, 5.515], [7.946, 4.591, 1.573], [9.382, 2.374, 1.498], [4.818, 4.03, 2.74], [6.793, 8.773, 6.938], [4.279, 5.82, 4.463], [1.442, 3.782, 2.601], [3.826, 7.072, 0.15], [10.813, 6.059, 5.814], [2.488, 9.823, 8.265], [10.59, 11.341, 1.009], [0.882, 8.859, 3.568], [10.967, 0.124, 9.859], [10.525, 4.313, 0.311], [10.915, 0.525, 5.872], [0.141, 2.73, 9.892], [0.804, 1.904, 0.94], [5.447, 6.82, 2.287], [11.299, 9.143, 6.033], [5.521, 8.06, 4.652], [8.81, 2.229, 5.172], [6.187, 1.238, 7.276], [3.939, 3.272, 5.089], [3.331, 2.551, 1.174], [8.7, 1.784, 7.807], [8.26, 4.195, 6.801], [6.285, 11.253, 4.331], [11.389, 7.944, 8.142], [1.204, 6.365, 2.707], [1.63, 7.357, 5.607], [3.277, 7.937, 3.166], [9.05, 11.409, 3.501], [6.565, 6.282, 6.39], [6.245, 5.956, 11.421], [8.173, 11.028, 6.572], [3.251, 9.604, 10.87], [6.39, 11.018, 0.006], [8.663, 0.914, 10.9], [4.331, 7.877, 6.966], [8.898, 10.044, 10.773], [1.886, 7.462, 9.965], [11.146, 1.55, 3.435], [10.684, 4.99, 3.667], [7.289, 11.215, 8.987]], "Si": [[5.353, 7.075, 0.687], [3.18, 1.884, 5.387], [0.962, 5.951, 6.024], [5.8, 7.71, 6.241], [1.142, 8.837, 5.176], [0.824, 4.985, 3.448], [6.894, 4.517, 0.28], [4.768, 0.508, 7.522], [1.834, 3.127, 1.18], [7.479, 5.121, 5.701], [6.065, 9.946, 1.183], [4.878, 4.32, 4.319], [9.145, 2.848, 6.657], [9.069, 3.739, 0.694], [0.333, 1.733, 6.497], [7.666, 11.152, 10.539], [2.652, 8.12, 11.225], [7.617, 0.594, 7.671], [4.846, 2.865, 1.635], [0.619, 1.22, 9.5], [9.913, 11.316, 11.037], [8.18, 9.405, 6.428], [0.186, 4.166, 10.67], [1.756, 7.876, 2.595], [4.614, 7.171, 3.628]]}}, "run_times": ["melt and quench on the learned potential PET-MAD-S 1.6 (with VASP's single points, to correct its pressure), 6 runs (98 to 103 atoms): 5,920 to 9,894 s each on 4 vCPUs (AMD EPYC).", "r²SCAN+rVV10 relaxation in VASP, 6 runs (98 to 103 atoms): 536 to 1,106 s each on 16 vCPUs (AMD EPYC, Intel Xeon).", "r²SCAN response to a field in VASP, 4 runs (98 to 103 atoms): 1,626 to 3,904 s each on 16 vCPUs (AMD EPYC).", "r²SCAN response to a field in VASP (again, by damped steps, as the Born charges had missed their sum rule), 2 runs (98 atoms): 1,422 to 2,414 s each on 16 vCPUs (AMD EPYC, Intel Xeon).", "r²SCAN+rVV10 force constants in VASP, 4 runs (98 to 103 atoms): 854 to 1,570 s each on 16 vCPUs (AMD EPYC, Intel Xeon).", "r²SCAN+rVV10 elastic constants in VASP, 6 runs (98 to 103 atoms): 2,021 to 4,188 s each on 16 vCPUs (AMD EPYC).", "HSE06 levels in VASP, 4 runs (98 to 103 atoms): 205 to 400 s each on 16 vCPUs (AMD EPYC).", "r²SCAN optical spectrum in VASP, 4 runs (98 to 103 atoms): 395 to 1,436 s each on 16 vCPUs (AMD EPYC, Intel Xeon)."]}